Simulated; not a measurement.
{"formula": "Cs2KNaSn4", "space_group": "Cmcm", "property": "orbital make-up of the electronic states", "method": {"name": "r²SCAN, with Löwdin's projections of the states", "program": "our DFT code", "known_error": "In our tests on 61 crystals, our DFT code and VASP agreed within 0.05 eV on a centre and 1 point on a share nine times in ten, but another choice of orbitals often changes a share by 10 to 60% of itself, and typically moves a centre by 0.1 eV, or by 0.3 for an early metal's d and 0.7 for a metal's p."}, "notes": ["Our DFT code projects the states on free atoms' orbitals, made orthogonal by Löwdin's method, and our own script averages over energy, so counts and shares are approximate.", "A shell's centre is the mean energy of the middle 80% of its filled states, over all its element's atoms, and its marks are the means around their 10% and 90% points. Its count includes its share of the bonds, so a formally empty shell has one too.", "Energies are from the valence-band top, and states are counted down to −17 eV. A shell may have gaps between its marks, so its centre is a mean and needn't be a level. Weight in a distant band can pull a mark far out, and the centre too.", "The shares of the highest filled and the lowest empty state are means over any states that are degenerate with them. Those within 0.3 eV can differ, since a flatter band nearby can outweigh that state.", "The rest of the states lies in shells that aren't named, such as most elements' outer s, or in no orbital, as between the atoms. Most metals' empty p shells aren't projected on, so their neighbours' counts and shares take in part of that weight.", "The empty d shell of Cs isn't projected on, so the other atoms' shares take in part of that weight.", "These states are calculated without spin–orbit coupling, which would split Cs 5p and Sn 5p.", "The remaining notes are on the crystal's structure and ground state.", "The gap in r²SCAN is typically 20 to 30% too narrow, by our tests."], "structure": {"cell": {"a": 7.225, "b": 17.599, "c": 10.7}, "sites": [["Cs", "8f", 0, 0.3905, 0.0625], ["K", "4c", 0, 0.7393, 0.25], ["Na", "4a", 0, 0, 0], ["Sn", "8f", 0, 0.1741, 0.1128], ["Sn", "8g", 0.2112, 0.0562, 0.25]], "relaxed_in": "r²SCAN", "starting_structure": "a calculated one, made by putting other elements into a structure from the Materials Project or the Crystallography Open Database and relaxing it with the learned potential PET-OMat"}, "values": {"filled_shells": {"Cs 5p": {"electrons_per_atom": 6.0, "centre_eV": -9.92, "lower_mark_eV": -10.3, "upper_mark_eV": -9.6}, "K 3p": {"electrons_per_atom": 6.0, "centre_eV": -15.55, "lower_mark_eV": -15.6, "upper_mark_eV": -15.5}, "Sn 5s": {"electrons_per_atom": 1.6, "centre_eV": -6.18, "lower_mark_eV": -9.3, "upper_mark_eV": -3.2}, "Sn 5p": {"electrons_per_atom": 3.0, "centre_eV": -1.4, "lower_mark_eV": -5.8, "upper_mark_eV": -0.4}}, "shares_within_0.3_eV_of_the_valence_band_top_percent": {"Sn 5p": 90, "Sn 5s": 4, "the rest": 6}, "shares_within_0.3_eV_of_the_conduction_band_bottom_percent": {"Sn 5p": 59, "Sn 5s": 6, "the rest": 35}, "shares_of_the_highest_filled_state_percent": {"Sn 5p": 88, "Sn 5s": 5, "the rest": 7}, "shares_of_the_lowest_empty_state_percent": {"Sn 5p": 74, "the rest": 26}}, "ground_state": {"method": "r²SCAN", "program": "our DFT code", "energy_above_hull_meV_per_atom": 25, "magnetic_order": "none"}, "notes_on_the_results": {"notes": ["The highest energy at which Cs 5p holds most of the states is −9.62 eV, and the next band begins 0.25 eV above that. The highest energy at which K 3p holds most of the states is −15.47 eV, and the next band begins 5.10 eV above that."]}, "run_times": {"this_property": ["Our DFT code, r²SCAN single point with density of states (16 atoms, 48 k-points, 486-point k-mesh for the density of states): 84 s on 16 vCPUs (Intel Xeon)."]}}